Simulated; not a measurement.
{"formula": "Sr2YSbO6", "space_group": "Fm-3m", "property": "electronic permittivity and Born charges", "method": {"name": "HSE06 perturbation theory, with the ions held, on the structure from r²SCAN", "program": "dft", "known_error": "In our tests of HSE06 on 19 crystals without moments, the electronic permittivity was typically 2% from the measured one, and at worst 35% too low."}, "notes": ["The indices and the reflectance, at normal incidence, hold well below the gap and above the vibrations, and the polarisability is by Clausius and Mossotti's relation.", "Tensors have x along a and y in the plane of a and b, and a Born tensor is that of the atom at its site's listed position, with a row for each direction of the field.", "The values leave out spin–orbit coupling.", "The remaining notes are on the crystal's structure and ground state.", "A real form can lie above another if it is made at high pressure or temperature. DFT can also misrank two forms, as r²SCAN puts rutile above anatase, and hcp Co above bcc.", "The gap in r²SCAN is typically 20 to 30% too narrow, by our tests."], "caution": "Some of these results are doubtful; see the notes after them.", "structure": {"cell": {"a": 8.308}, "sites": [["Sr", "8c", 0.25, 0.25, 0.25], ["Y", "4a", 0, 0, 0], ["Sb", "4b", 0.5, 0.5, 0.5], ["O", "24e", 0.2632, 0, 0]], "relaxed_in": "r²SCAN", "starting_structure": "a calculated one from the Materials Project"}, "values": {"electronic_permittivity": 3.54, "refractive_index": 1.88, "principal_refractive_indices": [1.881, 1.881, 1.881], "birefringence": 0.0, "reflectance_below_the_gap": 0.094, "electronic_polarisability_Å3_per_formula_unit": 15.7, "electronic_permittivity_tensor": [[3.54, 0, 0], [0, 3.54, 0], [0, 0, 3.54]], "born_charges_e": [{"site": "Sr", "mean": 2.56}, {"site": "Y", "mean": 4.05}, {"site": "Sb", "mean": 4.83}, {"site": "O", "mean": -2.33, "tensor": [[-3.35, 0, 0], [0, -1.82, 0], [0, 0, -1.82]]}]}, "ground_state": {"method": "r²SCAN", "program": "dft", "energy_above_hull_meV_per_atom": 48, "magnetic_order": "none"}, "notes_on_the_results": {"notes": ["The structure's stability wasn't tested in HSE06. In r²SCAN a vibration at Γ is imaginary, at 170i cm⁻¹.", "The remaining notes are on the crystal's structure and ground state.", "The crystal lies 48 meV per atom above another structure of this formula, one from the Materials Project in space group P2_1/c."]}, "run_times": {"this_property": ["HSE06 single point (10 atoms, 16 k-points): 9 s on 16 vCPUs (AMD EPYC).", "HSE06 DFPT permittivity and Born charges with their ground state (10 atoms, 16 k-points, 32-point k-mesh for the field's response in a reduced basis, 256-point k-mesh for the sum of the electric susceptibility, 2×2×2 k-mesh for the exact exchange in that response): 3.6 min on 16 vCPUs (AMD EPYC).", "Together these used 61 vCPU-minutes."]}}